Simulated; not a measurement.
{"formula": "Sc6PdGa2", "space_group": "Immm", "property": "orbital make-up of the electronic states", "method": {"name": "r²SCAN, with Löwdin's projections of the states", "program": "our DFT code", "known_error": "In our tests on 61 crystals, our DFT code and VASP agreed within 0.05 eV on a centre and 1 point on a share nine times in ten, but another choice of orbitals often changes a share by 10 to 60% of itself, and typically moves a centre by 0.1 eV, or by 0.3 for an early metal's d and 0.7 for a metal's p."}, "notes": ["Our DFT code projects the states on free atoms' orbitals, made orthogonal by Löwdin's method, and our own script averages over energy, so counts and shares are approximate.", "A shell's centre is the mean energy of the middle 80% of its filled states, over all its element's atoms, and its marks are the means around their 10% and 90% points. Its count includes its share of the bonds, so a formally empty shell has one too.", "Energies are from the Fermi level, and states are counted down to −12 eV, or −17 for Sc 3d, Ga 4s and Ga 4p. A shell may have gaps between its marks, so its centre is a mean and needn't be a level. Weight in a distant band can pull a mark far out, and the centre too.", "Densities of states are of both spins, and are converged to about 5%, except beside narrow peaks and in dips. Those at the Fermi level are averaged over about 0.1 eV, so beside a steep edge they take in its tail.", "The rest of the states lies in shells that aren't named, such as most elements' outer s, or in no orbital, as between the atoms. Most metals' empty p shells aren't projected on, so their neighbours' counts and shares take in part of that weight.", "The d shell of Sc is wide enough to take in part of the neighbours' states, so its weight in the filled states and at the Fermi level can be too high."], "caution": "The crystal's structure or ground state is in some doubt; see the notes after the results.", "values": {"filled_shells": {"Sc 3d": {"electrons_per_atom": 1.8, "centre_eV": -1.07, "lower_mark_eV": -3.7, "upper_mark_eV": -0.2}, "Pd 4d": {"electrons_per_atom": 9.2, "centre_eV": -3.32, "lower_mark_eV": -3.6, "upper_mark_eV": -2.7}, "Ga 4s": {"electrons_per_atom": 1.2, "centre_eV": -6.31, "lower_mark_eV": -8.0, "upper_mark_eV": -2.6}, "Ga 4p": {"electrons_per_atom": 2.8, "centre_eV": -1.87, "lower_mark_eV": -4.7, "upper_mark_eV": -0.3}}, "states_at_the_fermi_level_per_eV_per_atom": 0.59, "mean_states_per_eV_per_atom_in_ranges_from_the_fermi_level": {"−1.5 to 0 eV": 0.93, "−0.3 to 0 eV": 1.29, "0 to 0.3 eV": 0.28, "0 to 1.5 eV": 1.01}, "shares_at_the_fermi_level_percent": {"Sc 3d": 66, "Ga 4p": 18, "Pd 4d": 1, "Ga 4s": 1, "the rest": 13}, "states_at_the_fermi_level_per_eV_per_atom_of_its_element": {"Sc 3d": 0.59, "Pd 4d": 0.079, "Ga 4s": 0.013, "Ga 4p": 0.49}}, "structure": {"cell": {"a": 8.794, "b": 9.023, "c": 9.504}, "sites": [["Sc", "8l", 0, 0.2919, 0.3268], ["Sc", "8m", 0.1921, 0, 0.257], ["Sc", "8n", 0.1792, 0.2691, 0], ["Pd", "2a", 0, 0, 0], ["Pd", "2c", 0.5, 0.5, 0], ["Ga", "4e", 0.3443, 0, 0], ["Ga", "4j", 0.5, 0, 0.3728]], "relaxed_in": "r²SCAN", "starting_structure": "a calculated one from the Alexandria database"}, "ground_state": {"method": "r²SCAN", "program": "our DFT code", "energy_above_hull_meV_per_atom": 54, "magnetic_order": "ferromagnetic"}, "notes_on_the_results": {"notes": ["Within 1.5 eV of the Fermi level the density of states, per eV and atom and averaged over about 0.1 eV, is highest (1.58) at −0.30 eV. It stays above half of that from −0.72 to −0.03 eV. Within 1.5 eV of the Fermi level it is lowest (0.23) at +0.20 eV.", "The remaining notes are on the crystal's structure and ground state.", "DFT often gives a metal weak moments that the real one lacks, so this one's may not be real."]}, "run_times": {"this_property": ["Our DFT code, r²SCAN single point with density of states (18 atoms, 6×6×6 k-mesh, 11×11×11 k-mesh for the density of states, spin-polarised): 4.0 min on 16 vCPUs (Intel Xeon)."]}}